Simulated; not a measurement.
{"formula": "BN", "space_group": "P6_3/mmc", "property": "spin–orbit splittings at the band edges", "method": {"name": "r²SCAN with spin–orbit coupling", "program": "dft", "known_error": "In our tests on 11 semiconductors with no atom heavier than tellurium, r²SCAN's split-off energies were typically 5% under the measured ones (in Carrier and Wei, arXiv:cond-mat/0403409), while its gaps are usually too narrow, and its spin splittings have had only one test against measurement (Sakano et al., arXiv:1205.3005)."}, "notes": ["The bands, and so the gap, were made self-consistent with spin–orbit coupling, with no atom moved.", "The crystal has an inversion, which with time reversal keeps every level twofold, so no band's spins are split.", "Coordinates of k are in the reciprocal axes of the conventional cell.", "The remaining notes are on the crystal's structure and ground state.", "The gap in r²SCAN+rVV10 is typically 20 to 30% too narrow, by our tests."], "structure": {"cell": {"a": 2.501, "c": 6.525}, "sites": [["B", "2c", "1/3", "2/3", 0.25], ["N", "2d", "1/3", "2/3", 0.75]], "relaxed_in": "r²SCAN+rVV10", "starting_structure": "a measured one from the Crystallography Open Database"}, "values": {"r²SCAN_gap_without_the_coupling_eV": 4.76, "r²SCAN_gap_with_the_coupling_eV": 4.76, "valence_top_at": "near k = (0.3, 0.3, 0)", "conduction_bottom_at": "M", "valence_spin_splitting_meV": 0, "valence_spin_splitting_coefficient_α_eV_Å": 0, "conduction_spin_splitting_meV": 0, "conduction_spin_splitting_coefficient_α_eV_Å": 0}, "measured": ["Measured: band gap 5.97 eV (hexagonal, bulk).", "Measured: band gap 6.4 eV (hexagonal, approximate)."], "ground_state": {"method": "r²SCAN+rVV10", "program": "dft", "energy_above_hull_meV_per_atom": 0, "magnetic_order": "none"}, "notes_on_the_results": {"notes": ["Without the coupling, neither edge is a threefold level that lies clear of the other bands, so no split-off energy is given."]}, "run_times": {"this_property": ["r²SCAN single point, 2 runs (4 atoms): 1 s (324 k-points) and 2 s (1,350 k-points) on 4 vCPUs (AMD EPYC).", "r²SCAN single point with band energies, 3 runs (4 atoms, 324 k-points): from 1 s (bands at 38 k-points) to 2 s (bands at 140 k-points) on 4 vCPUs (AMD EPYC), summing to 4 s.", "r²SCAN+SOC single point with band energies (4 atoms, 324 k-points, with a search for the band edges): 5 s on 4 vCPUs (AMD EPYC).", "Together these used 48 vCPU-seconds."]}}